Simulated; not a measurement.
{"material": "amorphous Si₃₈Ca₃₅B₂₇ oxynitride with 19% N", "nominal_atomic_percent": {"B": 11.33, "Ca": 14.68, "N": 11.03, "O": 47.02, "Si": 15.94}, "how_its_cells_were_made": "The learned potential PET-MAD-S 1.6 cooled 6 melts of about 100 atoms (starting temperature 3800 to 4300 K) at 100 to 120 K/ps, with its pressure corrected to DFT's, to 45% of their starting temperature, and then to 300 K in a few ps. VASP, in r²SCAN+rVV10 without spin, then relaxed each glass's atoms and volume at 0 K. Springs kept the hot anions from pairing. So fast a quench leaves more disorder than a real glass has, and the composition may really crystallise or unmix.", "caution": "Some of these results are doubtful; see the notes after them.", "cells": 6, "density": {"method": "The volume that VASP's r²SCAN+rVV10 gave after the learned potential's quench.", "known_error": "It was 4% from the measured density (root mean square) in 45 oxide glasses and dense films.", "g_per_cm3": 2.7}, "thermal_conductivity": {"method": "Calculated by the harmonic theory of Allen and Feldman, in r²SCAN+rVV10 without spin, by our plane-wave PAW DFT code. That relaxed each cell's atoms again at its volume, to 0.003 eV/Å, and found its force constants by perturbation theory, at 500 eV and Γ. They were interpolated to 4×4×4 wavevectors, with the long-ranged forces of the Born charges. A mode's diffusivity sums its couplings to the others by the heat flux, and we gave that sum's delta function a Gaussian's standard deviation of 1.4 to 1.5 meV, which is four spacings of the lower half of the modes. The modes have Bose–Einstein statistics, and the structure is frozen at every temperature. Anharmonicity, the long free paths of sound waves, any electrons' heat and a film's interfaces are left out.", "known_error": "It usually reads low, and it failed its check on films. For about 55 bulk oxide glasses at room temperature, it gave a median 0.8 of the measured value, and 0.65 to 1.1 for eight in ten. About a quarter of those were measured as diffusivities, which we multiplied by our own heat capacities. For 19 oxide and nitride films the median was 0.8 too, but that range was 0.5 to 1.6, and it predicted the changes between one laboratory's films no better than assuming none. In–Zn and In–Ga–Zn oxides read 0.45 to 0.75, and no oxide of Hf or Zr could be checked. Other temperatures are nearly unchecked, and the cold values can be much lower still, as Si₃N₄'s was at 100 K.", "numerical_tests": "In tests on three to fourteen oxide cells each, other k-points, a higher cutoff or HSE06 moved the value at 300 K by under 2%. Twice the atoms moved Al₂O₃'s by 2%, and SiO₂'s by −1 ± 8%. VASP's force constants, with our own sum, agreed within 3% in two cells.", "at_300_k_w_per_m_k": 0.806, "its_standard_error_over_the_cells": 0.01, "by_cell_at_300_k_w_per_m_k": {"1": 0.775, "2": 0.835, "3": 0.814, "4": 0.796, "5": 0.788, "6": 0.831}, "thermal_diffusivity_at_300_k_mm2_per_s": 0.395, "by_temperature_w_per_m_k": {"100 K": 0.441, "150 K": 0.594, "200 K": 0.692, "250 K": 0.758, "300 K": 0.806, "400 K": 0.87, "500 K": 0.91, "600 K": 0.935}}, "minimum_thermal_conductivity": {"method": "Cahill and Pohl's formula, for comparison, with the speeds of sound from Voigt's averages of VASP's r²SCAN+rVV10 elastic constants. For those a learned potential proposed how the ions follow a strain.", "known_error": "For about 75 oxides and nitrides, the value at 300 K was a median 1.0 times the measured one, and 0.7 to 1.6 for eight in ten. Such cells' Young's moduli average about a fifth under the measured ones, so the speeds are probably a tenth low.", "longitudinal_and_transverse_speeds_km_per_s": [6.13, 3.21], "at_300_k_w_per_m_k": 1.1, "at_high_temperature_w_per_m_k": 1.3}, "thermodynamics": {"method": "Our harmonic sums over the same r²SCAN+rVV10 modes of our DFT code, at constant volume.", "known_error": "They weren't checked against measurements. They leave out anharmonicity, expansion, the glass transition and the configurational entropy.", "heat_capacity_j_per_g_k": {"100 K": 0.292, "150 K": 0.448, "200 K": 0.573, "250 K": 0.674, "300 K": 0.757, "400 K": 0.881, "500 K": 0.965, "600 K": 1.02}, "vibrational_entropy_at_300_k_j_per_k_and_mole_of_atoms": 15.5, "zero_point_energy_mev_per_atom": 98.4}, "vibrations": {"method": "Our sums over the same harmonic r²SCAN+rVV10 modes and Allen–Feldman diffusivities of our DFT code, with the cells pooled. A participation ratio is 1 where all atoms share a mode's energy equally.", "known_error": "They weren't checked against measurements. In four cells of various glasses, VASP's wavenumbers agreed within about 5 cm⁻¹ (root mean square). So small a cell describes the lowest band poorly, and overstates a localised mode's participation ratio.", "columns": ["per cent of the modes", "their mean diffusivity in mm²/s", "per cent of the conductivity at 300 K", "their mean participation ratio at Γ", "per cent of the infrared intensity at Γ, by the Born charges of every cell"], "by_wavenumber_per_cm": {"0 to 100": [5.8, 0.815, 18.8, 0.35, 0.6], "100 to 200": [15.2, 0.567, 33.2, 0.36, 2.8], "200 to 300": [14.9, 0.42, 22.6, 0.37, 5.6], "300 to 400": [11.5, 0.306, 11.4, 0.39, 5.5], "400 to 500": [9.8, 0.242, 6.6, 0.36, 6.4], "500 to 600": [7.5, 0.162, 2.9, 0.28, 4.2], "600 to 700": [5.7, 0.126, 1.4, 0.22, 4.1], "700 to 800": [5.5, 0.127, 1.1, 0.18, 5.2], "800 to 900": [4.3, 0.098, 0.5, 0.15, 8.4], "900 to 1000": [6.3, 0.133, 0.7, 0.14, 15.0], "1000 to 1100": [5.3, 0.147, 0.5, 0.13, 12.6], "1100 to 1200": [2.8, 0.134, 0.2, 0.1, 7.4], "1200 to 1300": [1.8, 0.092, 0.1, 0.06, 4.4], "1300 to 1400": [1.4, 0.091, 0.0, 0.05, 6.5], "1400 to 1500": [1.6, 0.119, 0.0, 0.05, 6.3], "1500 to 1600": [0.2, 0.036, 0.0, 0.02, 1.1], "1800 to 1900": [0.4, 0.062, 0.0, 0.02, 3.4], "1900 to 2000": [0.1, 0.041, 0.0, 0.02, 0.6]}}, "dielectric_response": {"method": "Perturbation theory in r²SCAN+rVV10 by our DFT code, on a shifted 2×2×2 mesh, with the ions' part from the harmonic modes at Γ. One soft mode can dominate that part in a cell, so these are medians over every cell.", "known_error": "These weren't themselves checked against measurements. In 356 oxide cells both constants were a median 2% above those of a method in VASP, whose static constant erred by about 25% against measured oxides. That one was 1.6 to 1.8 times too high for five of nine films with much La or Zr, and only 0.4 to 0.6 of the four highest measured constants, those of Nb₂O₅, SrTa₂O₆, LaLuO₃ and a bismuth borate.", "electronic_dielectric_constant": 2.85, "static_dielectric_constant": 8.41, "mean_born_charges_e": {"B": 1.99, "Ca": 2.37, "N": -2.07, "O": -1.8, "Si": 3.12}}, "notes_on_the_results": {"caution": ["In these cells, as last relaxed in r²SCAN+rVV10 by our DFT code, boron has only two neighbours within 2 Å at 10 of 68 sites. The learned potential's fast quench often leaves such atoms, which a real glass needn't have. In r²SCAN+rVV10, cells with them typically have a harmonic mode at 1,800 to 2,100 cm⁻¹, which cells without them lack."]}, "run_times": ["r²SCAN+rVV10 relaxation, perturbation theory with a field and Allen–Feldman sums in our DFT code, 6 runs (98 to 100 atoms): 375 to 425 s each on 16 vCPUs (AMD EPYC)."]}